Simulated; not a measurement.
{"formula": "Sc2CuAg", "space_group": "P4/mmm", "property": "optical response and colour of a metal", "method": {"name": "r²SCAN", "program": "dft", "known_error": "In our tests on 21 metals, its reflectance near 633 nm missed the measured one by 4 percentage points in the median, but by 19 to 28 in copper, TiN and AuAl₂, and in an earlier test by 38 in VN."}, "notes": ["The spectrum is that of independent particles, without local fields or spin–orbit coupling. The free electrons' damping isn't calculated, but taken as 0.1 eV. The transitions between bands are smeared by 0.1 eV, and their lifetimes, which would smooth peaks and dips, are left out.", "A reflectance is a flat surface's at normal incidence, and the colour is that of its mirror reflection in daylight. They and ε are means over polarisations. The film is free-standing and has that mean ε, and the sunlight is AM1.5G. The sphere is far smaller than the wavelength, and a value for a range is a mean over photon energy. The dip is the lowest clear local minimum from 390 to 750 nm, and its place is only rough.", "r²SCAN puts the filled d bands of Cu and Ag too high, so any transitions from them begin too low, in a true metal by some tenths of an eV.", "The lowest plasmon is taken as the first energy at which ε₁ rises through zero with an ε₂ under 2, or under 5 if that zero is sharp. The strongest peak of energy loss can lie far higher. Over 8 eV ε₁ often grazes zero, so the plasmon can be many eV wide, and another zero could have counted. Its energy hasn't been tested against measurement."], "caution": "The crystal's structure or ground state is in some doubt; see the notes after the results.", "structure": {"cell": {"a": 4.71, "c": 3.34}, "sites": [["Sc", "2e", 0, 0.5, 0.5], ["Cu", "1a", 0, 0, 0], ["Ag", "1c", 0.5, 0.5, 0]], "relaxed_in": "r²SCAN", "starting_structure": "a calculated one from the Alexandria database"}, "values": {"unscreened_plasma_energy_of_free_electrons_eV": 5.33, "polarisation_of_plasmon_and_onset": "none, as they are those of the mean ε", "lowest_plasmon_eV": 11.89, "interband_onset_eV": null, "reflectance_percent": {"450 nm": 33, "550 nm": 33, "633 nm": 45, "650 nm": 47}, "permittivity_at_633_nm": {"ε1": -2.4, "ε2": 6.7}, "dip_in_reflectance": {"wavelength_nm": 510, "reflectance_percent": 29}, "interband_ε2": {"0.5 eV": 79, "0.75 eV": 21, "1 eV": 8.2, "1.25 eV": 7.1, "1.5 eV": 6.5, "2 eV": 6.2, "3 eV": 8.3, "5 eV": 7.9}, "plasmonic_quality_−ε1/ε2_at_633_nm": 0.37, "colour_CIELAB": {"L*": 66, "a*": 11, "b*": 3, "C*": 11}, "sunlight_absorbed_by_an_opaque_piece_percent": 41, "daylight_through_a_10_nm_film_percent": 54, "width_of_hyperbolic_range_eV": 0.0, "absorption_of_a_small_sphere_in_water_um2_per_um3": {"400 to 700 nm": 26, "700 to 1350 nm": 10}, "mean_interband_ε2_from_800_to_2500_nm": 18}, "ground_state": {"method": "r²SCAN", "program": "dft", "energy_above_hull_meV_per_atom": 27, "magnetic_order": "none"}, "notes_on_the_results": {"notes": ["The mean ε₁ first rises through zero at 2.23 eV, but with an ε₂ of 6.0 that is too damped to count as a plasmon. The lowest zero that is sharp, or has little loss, is the plasmon at 11.89 eV.", "Up to 8 eV, the mean ε₂ of the transitions between bands has local peaks of 9.7 at 3.7 eV and 10 at 6.4 eV. It is already over 1 at 0.3 eV, the lowest energy that is looked at, so no onset is given. A clear window, in which it stays under 1 just above the plasmon, is looked for only where the plasmon lies under 5 eV.", "Between 0.5 and 5 eV, a small sphere of it in water absorbs with its most prominent peak at 4.08 eV, where its cross-section for each volume is 59 μm² per μm³ and ε is −0.36 + 5.6i for the polarisation that absorbs most. The sphere's plasmon needs ε₁ near −3.5 and a small ε₂.", "From 6.14 eV to 6.33 eV, ε₁ is negative for one polarisation and positive for another, and that is the widest of several such stretches. But to count as hyperbolic it has to be larger in size than ε₂ in both, and no such range is 0.05 eV wide. Within that stretch it comes nearest at 6.24 eV, where ε is 0.40 + 8.5i across c and −0.47 + 9.6i along c.", "The remaining notes are on the crystal's structure and ground state.", "Another structure of this formula, one from Alexandria in space group P4/mmm too but with its atoms arranged differently, lies 26 meV per atom below the crystal."]}, "run_times": {"this_property": ["r²SCAN single point with independent-particle optics (4 atoms, 784 k-points, 392-point k-mesh for the optics, 65 bands, k·p interpolation between the k-points): 28 s on 4 vCPUs (Intel Xeon)."]}}